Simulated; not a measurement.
{"formula": "Ba2LaTi2O7", "space_group": "I4/mmm", "property": "electric field gradients and quadrupole couplings", "method": {"name": "r²SCAN+U (U = 1.4 eV on Ti)", "program": "dft", "known_error": "In our tests on 74 crystals, none a known magnet or with a U, 83 quadrupole couplings lay typically 10% from the measured ones, but small ones can be far off, and in four salts with nearly degenerate d orbitals Fe's Mössbauer splittings were mostly 1.6 to 3 times too large."}, "notes": ["The gradients are for atoms at rest. Vzz is the tensor's principal value of largest size. A coupling is the size of eQVzz/h, for the isotope's tabulated quadrupole moment Q (Stone, IAEA, INDC(NDS)-0833, 2021). A site's number counts its element's sites in the structure's order.", "The remaining notes are on the crystal's structure and ground state.", "r²SCAN+U can choose the wrong magnetic order, or give one to a crystal that really has none.", "A U can give moments to a compound with one d electron that really has none, as it does the metal SrVO₃, and VO₂, whose ions really pair."], "caution": "Some of these results are doubtful; see the notes after them.", "structure": {"cell": {"a": 4.008, "c": 21.002}, "sites": [["Ba", "4e", 0, 0, 0.182], ["La", "2a", 0, 0, 0], ["Ti", "4e", 0, 0, 0.4063], ["O", "2b", 0, 0, 0.5], ["O", "4e", 0, 0, 0.3129], ["O", "8g", 0, 0.5, 0.0869]], "relaxed_in": "r²SCAN+U (U = 1.4 eV on Ti)", "starting_structure": "a calculated one, made by putting other elements into a structure from the Materials Project or the Crystallography Open Database and relaxing it with the learned potential PET-OMat"}, "values": {"sites": {"Ba": {"Vzz_1e21_V_per_m2": -1.34, "asymmetry": 0.61, "isotope": "137Ba", "quadrupole_coupling_size_MHz": 7.67, "highest_NQR_line_MHz": 4.07}, "La": {"Vzz_1e21_V_per_m2": -0.99, "asymmetry": 0.43, "Vzz_axis": "at right angles to c", "isotope": "139La", "quadrupole_coupling_size_MHz": 4.93, "highest_NQR_line_MHz": 1.03}, "Ti": {"Vzz_1e21_V_per_m2": -1.05, "asymmetry": 0.86, "isotope": "49Ti", "quadrupole_coupling_size_MHz": 6.29, "highest_NQR_line_MHz": 1.24}, "O1": {"Vzz_1e21_V_per_m2": 0.1, "asymmetry": 0.76, "isotope": "17O", "quadrupole_coupling_size_MHz": 0.06, "highest_NQR_line_MHz": 0.016}, "O2": {"Vzz_1e21_V_per_m2": -0.45, "asymmetry": 0.47, "isotope": "17O", "quadrupole_coupling_size_MHz": 0.276, "highest_NQR_line_MHz": 0.08}, "O3": {"Vzz_1e21_V_per_m2": 0.95, "asymmetry": 0.01, "isotope": "17O", "quadrupole_coupling_size_MHz": 0.586, "highest_NQR_line_MHz": 0.176}}}, "ground_state": {"method": "r²SCAN+U", "program": "dft", "energy_above_hull_meV_per_atom": 8, "magnetic_order": "antiferromagnetic"}, "notes_on_the_results": {"notes": ["At Ba, Ti, O1, O2 and O3, a coarser mesh of k-points may change the gradient by up to a quarter, or by 0.04 × 10²¹ V/m² where it is small.", "The gradients are those of the magnetic state, whose order, uneven filling of the orbitals or slight distortion can give a site a gradient or an asymmetry that the structure's symmetry forbids. Where it makes a site's atoms differ, the largest is given. Vzz runs from −0.82 to +0.95 at O3. An NQR line leaves out the hyperfine field of that order, which would split it.", "Where the asymmetry is near 1, Vzz's sign and axis say little.", "The remaining notes are on the crystal's structure and ground state.", "In its magnetic order, a distortion strains the crystal by up to 0.4%, which is averaged out in the structure that is given.", "The electrons with a U may settle in several states, and this is the lowest that a search found in this cell.", "The ground state's Fermi level lies about 0.8 eV above a gap of about 2.6 eV, with 2 electrons between them for every 24 atoms.", "The crystal comes out as a metal with its U, which suits insulators: a U favours moments, and an order of charges or orbitals that would open a gap can be missed."]}, "run_times": {"this_property": ["r²SCAN+U single point with electric field gradients, 2 runs (24 atoms, spin-polarised): 57 s (320 k-points) and 99 s (576 k-points) on 16 vCPUs (AMD EPYC)."]}}